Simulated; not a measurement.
{"property": "core-level binding energies and their shifts (XPS)", "surface": "AlN(0001), with OH on three in four of the top Al atoms and H₂O on the rest", "species": "HF (hydrogen fluoride), after a reaction on the surface. It is split into F (with no bond to the surface) and H (bonded to the surface's O). Within the adsorbate 1 F–H bond opened.", "structure_from": "r²SCAN+rVV10 in our DFT code relaxed it, after a search with a learned potential. That search was for the whole adsorbate and met this product on the way, so other products may lie lower, and the barrier to it wasn't calculated. In that functional it lies at -0.97 eV from the clean slab and the free adsorbate.", "series": ["Core levels of the products of the adsorption of the hydrides of C, N, O and F on AlN(0001), with OH on three in four of the top Al atoms and H₂O on the rest, changing the element", "Core levels of the products of the adsorption of the hydrogen halides on AlN(0001), with OH on three in four of the top Al atoms and H₂O on the rest, changing the halogen", "Core levels of the products of the adsorption of HF on hydroxylated (0001) faces of semiconductors, changing the compound", "Core levels of the products of the adsorption of HF on AlN(0001), changing how the surface is ended"], "slab": "The slab was cut from the bulk crystal, with 4 bilayers, and H on three in four of the back's N atoms, which fills its bands. The lowest 2 bilayers and those H are held. The top's arrangement is the lowest in DFT of several that annealing with the learned potential PET-MAD-S proposed. Here its cell has 48 N, 48 Al, 25 H, 12 O and F in all, on 1.00 nm², which makes 1.00 of the added species per nm². The slab is undoped, so the field of the crystal's spontaneous polarisation isn't screened by carriers. Its lowest empty level lies at its back, which narrows its gap and can take an adsorbate's electron. The clean face is metastable, as a rearranged form of a slab of 132 atoms lies about 2.1 eV lower in r²SCAN+rVV10.", "definition": "A binding energy is the energy that takes one electron out of that atom's core shell, with the other electrons relaxed and the nuclei held, as in the main line of an X-ray photoelectron spectrum (XPS). It counts from the clean face's vacuum level, with the substrate's own lines held where they are on the clean face, as spectra are aligned in practice. A measured spectrum counts from the sample's Fermi level, and so lies several eV lower, so it's the distances between the lines here, the substrate's included, that compare with one. A shift is this line less the other, so that a positive one is a higher binding energy. Its initial-state part is the change in the depth of the shell's Kohn–Sham level without a hole, and its final-state part is the rest, which is negative where the hole is better screened. Satellites, multiplets and vibrations are left out.", "method": "Plane-wave PAW DFT in VASP 6.6.1, in r²SCAN, HSE06 and PBEsol, all on that one structure, with a cutoff of 450 eV, real-space projectors, Gaussian smearing of 0.05 eV, the Γ point, and the Coulomb kernel cut off across the vacuum. The PAW files are N_GW, Al_GW, H, O and F. Each energy is the difference of two self-consistent total energies, with and without the hole (ΔSCF). The hole is spherical and has no spin, and the rest of the core is frozen. The runs have no spin. The electron leaves the slab. Our own classical correction turns the thin slab, with a hole in every cell, into a thick solid with one hole. It treats the hole as a charge in a layered dielectric (after Komsa and Pasquarello, Phys. Rev. Lett. 110, 095505, 2013), whose permittivity is the slab's own answer to a field in r²SCAN. With a hole the bands' fillings are held, with few or no empty bands, so VASP's warnings of too few bands and of their order are expected. The energy is minimised until a step gains under 3 meV, or for at most 16 steps (twice, if those still gain over 30), in PBEsol from the ground state's orbitals, and then in each other functional from the last one's. That aims at the state which grows out of the ground state, though where the hole pulls an empty level down, electrons can drift into it. Charges are Bader's, from critic2, and count the hole's own. They're only a rough guide to a shift, since a hole makes its atom's basin swell, and the border between two atoms of one element moves easily. So a species' gain of Bader electrons overstates what the hole draws from the slab, most of all where its atom is bonded to the surface. A bond here is a distance within about 0.4 Å of the sum of two covalent radii.", "scale": "The calculation gives only differences, so each functional is made to match one measured line of each element, which no shift depends on: F 1s at 694.31 eV in HF gas (as given by Beach, 1985); O 1s at 539.9 eV in H2O gas (as given by Ozaki et al., 2016); Al 2p3/2 at 72.7 eV from the Fermi level in aluminium (as given by Preobrajenski et al., 2021), with HSE06 made to match r²SCAN on AlCl3 gas instead; N 1s at 405.52 eV in NH3 gas (as given by Jana and Herbert, 2023). ", "known_errors": "Our lab check was on OH, water and small molecules on oxides, half of them on TiO₂. r²SCAN missed 14 measured shifts between two lines of one element in one sample by 0.30 eV on average, or 11% of their mean size (HSE06 by 0.31 eV and PBEsol by 0.29 eV), and by 1.1 at most, and had the right sign in 14 of the 14 of 0.2 eV or more. It missed 4 distances between lines of unlike elements by 0.34 eV on average, or 0.16% (HSE06 by 0.26 eV and PBEsol by 0.53 eV), and by 0.5 at most. That met our own marks. It had no case like this one, with such a species on this sort of substrate, so these values' errors may be larger. The scale of Al is set in a metallic crystal, and carries over to other materials less well. On such scales r²SCAN's binding energies of gases were off from measurements by -0.1 to +0.1 eV for Sn, -1.2 to -0.3 eV for Ti, -1.1 to -0.3 eV for Cr, +0.3 to +0.4 eV for Fe and +0.2 to +0.9 eV for Co (at most 0.3%), and no other element was tested. A distance between such a line and another element's has that error too, and shifts between like compounds should be surer. On the molecules by which we chose the PAW files, r²SCAN's shifts differed on average from those of all-electron PySCF, whose whole core relaxes, by 0.03 eV for F (3%; 8 molecules; 0.01 eV in the final-state part alone), 0.03 eV for O (2%; 8 molecules; 0.05 eV in the final-state part alone), 0.15 eV for Al (6%; 6 molecules; 0.09 eV in the final-state part alone) and 0.04 eV for N (1%; 8 molecules; 0.02 eV in the final-state part alone). In tests on a few insulators and semiconductors, a line moved by 0.03 eV on average and 0.16 at most with the holes twice as far apart, at the same coverage (21 holes, in PBEsol); by 0.03 eV on average and 0.10 at most with a thicker slab (9 holes, in PBEsol); by 0.01 eV on average and 0.08 at most with a finer k-mesh (15 holes, in PBEsol); by 0.03 eV on average and 0.13 at most with a cutoff of 600 eV and exact projectors (9 holes, in r²SCAN). Between our thin slabs of one compound, the distance of the substrate's own lines from each other varies by up to about 0.4 eV (0.7 in SrTiO₃). No shift of a surface species from a free molecule was checked against measurements, and such a one also has the error of the face's vacuum level. The lines are for this coverage, and include the field of the species in the other cells. In three PBEsol tests outside metals, a quarter of the coverage moved a line by 0.14 to 0.37 eV, or 14 to 27% of the species' change to the vacuum level. A line also depends on its structure: bonds 0.02 Å shorter moved one molecule's Hf 4f by 0.22 eV.", "substrate": {"about": "Its own lines are of a hole on one atom near the clean slab's middle, which is only 5 Å under its outermost atoms, moved by their initial-state shifts to the mean of that element's atoms there.", "doubt": "This polar slab has a field of its own, which tilted the inner levels by about 0.38 eV a bilayer in a PBEsol test of one ending. That lowers the top's lines against the substrate's own by roughly 0.55 eV, which isn't taken out, and can be most of a shift.", "binding_energy_eV": {"Al 2p3/2": {"r²SCAN": 78.52, "HSE06": 78.49, "PBEsol": 78.33}, "N 1s": {"r²SCAN": 401.79, "HSE06": 401.89, "PBEsol": 401.9}}, "standard_deviation_of_those_atoms'_levels_in_r²SCAN_eV": {"Al": 0.2, "N": 0.04}, "electronic_permittivity_in_the_slab's_middle_in_r²SCAN": 4.3, "change_of_the_vacuum_level_from_the_clean_face's_in_r²SCAN_eV": 0.51}, "lines": [{"line": "F 1s", "atom": "F1", "which_is": "F (which has no bond to the surface)", "atoms_like_it_with_itself": 1, "hydrogen_bonds": ["accepted from O, 1.31 Å from the H", "accepted from O, 1.81 Å from the H", "accepted from O, 1.33 Å from the H"], "height_over_the_clean_face's_outermost_heavy_atom_ang": 1.5, "binding_energy_eV": {"r²SCAN": 689.23, "HSE06": 689.12, "PBEsol": 689.3}, "shifts": [{"from": "free HF's F bonded to H", "eV": {"r²SCAN": -5.08, "HSE06": -5.19, "PBEsol": -5.01}, "initial-state_part_in_r²SCAN_eV": -1.94, "final-state_part_in_r²SCAN_eV": -3.14}], "in_r²SCAN": {"bader_charge_without_and_with_the_hole_e": [-0.78, 0.01], "species'_gain_of_bader_electrons_with_the_hole": 0.21, "correction_for_the_hole's_images_already_included_eV": 3.51}}, {"line": "O 1s", "atom": "O2", "which_is": "surface O bonded to 2 H and Al", "atoms_like_it_with_itself": 1, "bond_lengths_ang": {"H": [1.01, 1.06], "Al": [1.82]}, "hydrogen_bonds": ["donated to O, 1.64 Å from the H", "donated to F, 1.33 Å from the H"], "height_over_the_clean_face's_outermost_heavy_atom_ang": 0.0, "binding_energy_eV": {"r²SCAN": 537.68, "HSE06": 537.64, "PBEsol": 537.55}, "in_r²SCAN": {"bader_charge_without_and_with_the_hole_e": [-1.48, -0.88], "correction_for_the_hole's_images_already_included_eV": 3.27}}], "agreement_of_the_functionals": {"shifts_whose_sign_they_agree_on": 1, "shifts_whose_sign_they_disagree_on": 0, "their_mean_span": "0.18 eV, or 4% of the shifts' mean size"}, "clean_face's_top_atoms'_binding_energies_in_r²SCAN_eV": ["O bonded to H and Al, 0.0 Å deep: 536.32", "O bonded to 2 H and Al, 0.0 Å deep: 538.47"], "structure": {"about": "In Å, with z along the outward normal. The atoms with lines are numbered, and the rest of the species and the slab's nearest atoms follow.", "cell_ang": [[10.752, 0.0, 0.0], [-5.376, 9.311, 0.0], [0.0, 0.0, 23.0]], "atoms": ["F1 0.00 0.00 0.00", "O2 1.79 0.58 -1.47", "H 1.91 1.57 -1.29", "H 1.05 0.25 -0.78", "H -0.55 -0.93 -0.74", "H -0.75 1.43 -0.82", "Al 1.77 0.34 -3.27", "O -0.98 -1.57 -1.48", "H 4.24 -0.18 -1.22", "O 1.87 3.19 -1.49", "H 3.36 -1.63 -1.26", "O -1.16 2.03 -1.47", "N 0.87 1.88 -3.85", "O 4.52 1.50 -1.50", "H -0.91 -2.54 -1.25", "N 3.55 0.32 -3.87", "O 4.23 -1.15 -1.50", "N 0.89 -1.23 -3.81", "H -2.96 0.33 -0.92", "O 2.01 -2.56 -1.47", "H 2.59 3.63 -1.03", "Al 1.81 3.40 -3.24", "Al 4.50 1.84 -3.22", "Al -0.92 1.89 -3.19"]}, "run_times": ["the ground state of a slab in VASP, in PBEsol and then r²SCAN and then HSE06, with its answer to a field (134 atoms): 544 s on 16 vCPUs (AMD EPYC).", "a core hole of a slab in VASP, in PBEsol and then r²SCAN and then HSE06, 2 runs (134 atoms): 346 to 401 s each on 16 vCPUs (Intel Xeon)."]}